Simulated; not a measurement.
{"formula": "InTaO4", "space_group": "P2/c", "property": "core-level binding energy in X-ray photoemission", "of": {"line": "Ta 4f7/2"}, "method": {"name": "HSE06 without the valence electrons' spin–orbit coupling, with a core electron taken out of one atom in a supercell of 48 atoms, and the valence electrons relaxed (ΔSCF)", "program": "dft", "known_error": "In our tests without moments, this calculation in HSE06 put 15 measured lines of elements past Ti too low by 0.4 to 2.8 eV, so only differences between one element's crystals should be set against measurements."}, "notes": ["The hole leaves the supercell charged. The DFT code adds 0.55 eV for its periodic images, with the electrons' permittivity of 4.3 to 4.7 that it gives in r²SCAN.", "Counted from the valence band's top, an energy tells as much of that top as of the atom's charge, and a spectrum that is counted from the Fermi level would lie higher.", "By the DFT code's own estimate, its PAW data for the atom with the hole could move these energies by up to 0.25 eV.", "The energies are the calculation's own, with no measured line to set their scale. In the supercell, the DFT code's search for a lower state of the electrons was off. Satellites, vibrations and surfaces are left out.", "The remaining notes are on the crystal's structure and ground state.", "In a wide-gap oxide of Ti, V, Nb, Ta, Mo or W, the gap in r²SCAN is typically 0 to 15% below the measured edge of absorption, by our tests."], "values": {"binding_energy_from_the_valence_band_top_eV": 22.47, "counted_from": "the valence band's top"}, "structure": {"cell": {"a": 4.842, "b": 5.799, "c": 5.168, "beta": 91.31}, "sites": [["In", "2e", 0, 0.1771, 0.25], ["Ta", "2f", 0.5, 0.6732, 0.25], ["O", "4g", 0.2404, 0.1202, 0.5993], ["O", "4g", 0.2856, 0.397, 0.0633]], "relaxed_in": "r²SCAN", "starting_structure": "a measured one from the Crystallography Open Database"}, "ground_state": {"method": "r²SCAN", "program": "dft", "energy_above_hull_meV_per_atom": 0, "magnetic_order": "none"}, "notes_on_the_results": {"notes": ["The same calculation in plain r²SCAN gives 23.61 eV. Part of that difference is the core's own, and alike in all of the element's crystals."]}, "run_times": {"this_property": ["HSE06 single point (12 atoms, 32 k-points): 13 s on 16 vCPUs (AMD EPYC).", "r²SCAN DFPT permittivity and Born charges with their ground state (12 atoms, 72 k-points, further k-points of its own for the field's response): 11 s on 16 vCPUs (Intel Xeon).", "pydefect, image-charge correction: 2 s on 4 vCPUs (Intel Xeon).", "HSE06 ΔSCF core-level binding energy from a ground state and a spin-polarised core-hole run (48 atoms, 2×2×2 k-mesh): 11 min on 16 vCPUs (AMD EPYC).", "r²SCAN single point (12 atoms, 32 k-points): 5 s on 4 vCPUs (AMD EPYC).", "r²SCAN ΔSCF core-level binding energy from a ground state and a spin-polarised core-hole run (48 atoms, 2×2×2 k-mesh): 37 s on 16 vCPUs (AMD EPYC).", "Together these used 3.2 vCPU-hours."]}}